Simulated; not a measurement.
{"material": "CoSi₂ on AlGaSb₂(110)", "family": "semiconductors under one contact", "design": {"semiconductor": "AlGaSb2", "face": "(110)", "contact": "CoSi2"}, "name": "CoSi₂ on AlGaSb₂(110)", "semiconductor": "AlGaSb2", "semiconductor_face": "(110)", "contact": "CoSi2", "contact_structure": "fluorite type", "contact_space_group": "Fm-3m", "spin": "none, so any magnetic order is left out", "terminating_element": null, "segregated_element": null, "method": "Periodic cells of alternating semiconductor and contact, each with two interfaces and its own orientation of the contact, which takes the strain. The learned potential PET-MAD chose each cell's endings and arrangement. Our DFT code then relaxed all but the semiconductor's middle in r²SCAN (PAW, 480 eV). A barrier joins r²SCAN's Fermi level to the bulk's HSE06 band edges through the electrostatic potential in that middle, with spin–orbit coupling in the valence edge. It and the interface energy are means of the cell's two interfaces. The interface energy is against the bulk semiconductor and the strained contact, whose strain energy is the learned potential's, at the chemical potentials given, which are in the middle of any range that is left free, and against the pure element for any added atoms. That with no reservoir has each cell at the potentials that favour it least, of those that the two crystals allow with the difference between the two mixed elements held as given. A relaxation has settled once its forces are under 0.12 eV/Å and the next step promises under 0.03 eV, or once they are under 0.35 eV/Å and two steps have gained under 0.03 eV.", "check_against_measurements": {"summary": "The calculated electron barriers were compared with 84 published values, for cleanly laid metals and a few silicides on 16 semiconductors, and their difference between two semiconductors under one contact was 0.42 eV off (root mean square), or 0.38 eV without two partly finished cases. Diamond, SiC, GaN and ZnO were then set aside, as their barriers had been 0.6 to 1.2 eV off in separate checks of changing the contact, and on the other eleven it was 0.30 eV off, against 0.58 eV for predicting none, with barriers that were 0.16 eV too low on average, and nearly 0.4 eV on ZnS, ZnTe and CdTe. The difference between two contacts on one III–V crystal was worse than predicting none, and so was that between two nitrides or other such compounds on Si or Ge. On Ge, counting a later comparison, six of the seven contacts that were calculated under 0.35 eV measure 0.49 to 0.60. The ordered alloys, InAs, GaSb, AlSb, AlP, BP, BAs, BeTe, CdSe, the polar faces of CdS, compound contacts on any of these but Si and Ge, hole barriers, interface energies and the effect of changing the face are unchecked.", "properties": {"electron barrier": {"bar": "missed, with an error in a change of 0.42 eV, against a bar of 0.40 and 1.50 for predicting no change, once two partly finished cases are counted", "least_change_taken_as_resolved": "0.45 eV"}}, "failed": {"a barrier's change between two contacts on one III–V crystal": "an error in a change of 0.22 eV, against a bar of 0.40 and 0.17 for predicting no change", "a barrier's change between two nitrides or other such compounds on Si or Ge": "an error in a change of 0.36 eV, against a bar of 0.40 and 0.26 for predicting no change"}}, "notes": ["every interface is clean and at 0 K; the search lets the outer 3 to 4 Å of each crystal mix, which for a reactive metal can take up most or all of the contact, as that may be only 11 Å thick", "the search is short and can miss the lowest arrangement, and the barriers have no image lowering or band bending", "the k-mesh is shifted to leave out the zone's centre, so states at a band's very edge aren't sampled; a negative barrier means that the Fermi level lies in the band, and its size is rough", "VASP supplied the band edges' small steps from the k-mesh to the true extrema, and the spin–orbit shift", "the two mixed elements' chemical potentials differ as the energies of formation of AlSb and GaSb do, or as nearly as the contact allows", "AlGaSb₂ is an ordered crystal, which stands for the alloy with equal parts", "a parent compound's calculated gap is 0.2 to 0.4 eV too narrow, so this crystal's is probably narrower than the real alloy's"], "electron_barrier_eV": 0.43, "hole_barrier_eV": 0.42, "hse06_band_gap_eV": 0.85, "interface_energy_J_per_m2": 1.29, "interface_energy_with_no_reservoir_J_per_m2": 1.62, "values_are": "means over the cells", "cells_without_a_result": 0, "barrier_standard_error_eV": 0.1, "barrier_standard_error_is": "from the 0.14 eV by which such a contact's cells usually scatter", "chemical_potentials_against_the_elements_eV": {"Al": -0.3, "Ga": -0.23, "Sb": -0.23, "Co": -0.62, "Si": -0.31}, "cells": [{"contact_face": "(100)", "contact_strains_percent": [0.3, -5.4], "area_angstrom2": 80.4, "formula": "Al18Co32Ga18Sb38Si48", "electron_barrier_eV": 0.45, "hole_barrier_eV": 0.4, "interface_energy_J_per_m2": 1.27, "k_mesh": [4, 4, 1], "largest_force_eV_per_angstrom": 0.108, "relaxation_settled": true, "thickest_mixed_layer_angstrom": 0.0, "contact_atoms": 80, "contact_atoms_over_3.6_angstrom_from_the_semiconductors": 44, "structure_from_the_learned_potential": {"lattice_angstrom": [[4.358, 6.152, 0.0], [-8.716, 6.152, 0.0], [0.592, -5.012, 38.661]], "species": ["Co", "Co", "Co", "Co", "Co", "Co", "Si", "Si", "Si", "Si", "Si", "Si", "Si", "Si", "Si", "Si", "Si", "Si", "Co", "Co", "Co", "Co", "Co", "Co", "Co", "Ga", "Ga", "Sb", "Ga", "Sb", "Sb", "Sb", "Sb", "Al", "Sb", "Al", "Sb", "Al", "Ga", "Sb", "Sb", "Sb", "Ga", "Ga", "Sb", "Al", "Sb", "Al", "Sb", "Al", "Ga", "Sb", "Ga", "Sb", "Ga", "Sb", "Sb", "Al", "Sb", "Al", "Sb", "Al", "Ga", "Sb", "Ga", "Sb", "Ga", "Sb", "Sb", "Al", "Sb", "Al", "Sb", "Al", "Ga", "Sb", "Ga", "Sb", "Ga", "Sb", "Sb", "Sb", "Al", "Al", "Sb", "Al", "Ga", "Ga", "Sb", "Sb", "Ga", "Sb", "Sb", "Sb", "Sb", "Al", "Al", "Sb", "Al", "Co", "Co", "Co", "Co", "Co", "Co", "Co", "Si", "Si", "Si", "Si", "Si", "Si", "Si", "Si", "Si", "Si", "Si", "Si", "Co", "Co", "Co", "Co", "Co", "Co", "Si", "Si", "Si", "Si", "Si", "Si", "Si", "Si", "Si", "Si", "Si", "Si", "Co", "Co", "Co", "Co", "Co", "Co", "Si", "Si", "Si", "Si", "Si", "Si", "Si", "Si", "Si", "Si", "Si", "Si"], "cartesian_positions_angstrom": [[0.22, 5.068, -16.77], [-1.914, 1.954, -16.753], [-8.175, 6.379, -16.445], [-5.025, 4.17, -16.562], [-5.969, 9.444, -16.429], [-2.838, 7.231, -16.554], [-1.002, 3.603, -15.513], [1.176, 6.718, -15.51], [-7.034, 7.804, -15.094], [-4.78, 10.989, -15.069], [1.293, 4.316, -14.96], [-1.698, 8.75, -15.176], [-3.897, 5.66, -15.177], [-4.292, 8.269, -15.155], [-3.497, 3.074, -15.295], [-0.782, 1.153, -14.847], [-6.516, 5.211, -15.128], [-1.327, 6.146, -15.239], [-5.887, 9.366, -13.851], [-3.27, 9.816, -13.829], [-2.27, 4.444, -13.9], [0.103, 2.868, -13.668], [2.217, 5.929, -13.658], [-5.425, 6.791, -13.814], [-0.064, 7.607, -13.881], [-0.128, 5.316, -12.747], [-6.657, 5.294, -12.512], [-2.207, 2.132, -12.474], [-4.952, 10.909, -12.27], [-3.562, 5.899, -12.33], [-1.885, 8.331, -12.251], [-6.951, 8.031, -12.002], [-0.01, 4.726, -9.959], [-2.107, 3.072, -9.872], [-4.292, 4.643, -9.748], [-2.126, 9.263, -9.756], [-4.364, 10.696, -9.67], [2.104, 3.129, -9.656], [0.007, 6.106, -7.679], [2.15, 7.707, -7.67], [-2.127, 7.686, -7.618], [-6.56, 7.655, -7.585], [-4.329, 6.206, -7.598], [4.312, 6.194, -7.583], [-4.358, 4.62, -5.448], [-2.179, 9.228, -5.448], [-4.358, 10.772, -5.448], [2.179, 3.076, -5.448], [0.0, 4.62, -5.448], [-2.179, 3.076, -5.448], [-4.358, 6.152, -3.269], [-2.179, 7.684, -3.269], [4.358, 6.152, -3.269], [-6.537, 7.684, -3.269], [0.0, 6.152, -3.269], [2.179, 7.684, -3.269], [-4.358, 4.62, -1.09], [-2.179, 9.228, -1.09], [-4.358, 10.772, -1.09], [2.179, 3.076, -1.09], [0.0, 4.62, -1.09], [-2.179, 3.076, -1.09], [-4.358, 6.152, 1.09], [-2.179, 7.684, 1.09], [4.358, 6.152, 1.09], [-6.537, 7.684, 1.09], [0.0, 6.152, 1.09], [2.179, 7.684, 1.09], [-4.358, 4.62, 3.269], [-2.179, 9.228, 3.269], [-4.358, 10.772, 3.269], [2.179, 3.076, 3.269], [0.0, 4.62, 3.269], [-2.179, 3.076, 3.269], [-4.358, 6.152, 5.448], [-2.179, 7.684, 5.448], [4.358, 6.152, 5.448], [-6.537, 7.684, 5.448], [0.0, 6.152, 5.448], [2.179, 7.684, 5.448], [-4.318, 4.584, 7.586], [-4.383, 10.737, 7.6], [2.133, 3.098, 7.597], [-2.166, 9.27, 7.582], [-0.016, 4.635, 7.664], [-2.151, 3.039, 7.671], [-4.377, 6.205, 9.662], [4.28, 6.186, 9.688], [-6.573, 7.695, 9.753], [-2.131, 7.663, 9.703], [0.102, 6.12, 9.885], [-2.174, 1.65, 9.956], [-4.772, 11.139, 12.088], [-4.063, 5.314, 12.14], [-1.397, 9.002, 12.196], [-7.129, 7.854, 12.392], [-4.388, 8.353, 12.502], [0.168, 5.074, 12.448], [-1.994, 2.052, 12.734], [-2.18, 4.483, 13.623], [-5.435, 6.75, 13.798], [0.111, 2.846, 13.869], [2.337, 5.893, 13.873], [0.007, 7.506, 13.632], [-3.21, 9.886, 13.804], [-8.089, 6.318, 13.958], [-3.511, 3.093, 14.803], [-4.304, 8.286, 15.096], [1.357, 4.276, 15.253], [-6.424, 5.195, 15.156], [-0.875, 1.252, 15.296], [-1.35, 6.193, 14.832], [-6.909, 7.921, 15.154], [-3.827, 5.648, 15.007], [-1.659, 8.723, 15.017], [-4.81, 10.858, 15.217], [1.046, 6.797, 15.469], [-1.144, 3.757, 15.479], [-7.997, 6.288, 16.529], [-4.818, 4.033, 16.39], [-2.673, 7.141, 16.39], [-5.815, 9.344, 16.556], [-2.407, 2.326, 16.715], [-0.215, 5.396, 16.72], [-4.715, 10.899, 17.879], [-1.743, 8.789, 17.64], [0.96, 6.873, 18.082], [-6.908, 7.804, 17.882], [-3.92, 5.71, 17.633], [-1.219, 3.801, 18.082], [1.402, 4.257, 17.96], [-4.261, 8.253, 17.774], [-1.544, 6.339, 18.247], [-0.771, 1.182, 17.962], [-6.444, 5.184, 17.765], [-3.723, 3.26, 18.257], [-5.284, 6.66, 19.141], [-2.787, 4.907, 19.487], [0.318, 2.72, 19.311], [-3.103, 9.751, 19.142], [-0.606, 7.983, 19.49], [2.498, 5.788, 19.306], [-4.347, 8.313, 20.378], [-1.623, 6.393, 20.861], [1.417, 4.249, 20.672], [-6.528, 5.241, 20.404], [-3.796, 3.314, 20.864], [-0.776, 1.182, 20.657], [-6.86, 7.781, 20.537], [-4.146, 5.853, 20.989], [-1.168, 3.769, 20.763], [-4.684, 10.854, 20.542], [-1.956, 8.947, 20.986], [1.013, 6.844, 20.758]]}, "structure_relaxed_in_r2scan": {"lattice_angstrom": [[4.358, 6.152, 0.0], [-8.716, 6.152, 0.0], [0.618, -5.017, 38.651]], "species": ["Co", "Co", "Co", "Co", "Co", "Co", "Si", "Si", "Si", "Si", "Si", "Si", "Si", "Si", "Si", "Si", "Si", "Si", "Co", "Co", "Co", "Co", "Co", "Co", "Co", "Ga", "Ga", "Sb", "Ga", "Sb", "Sb", "Sb", "Sb", "Al", "Sb", "Al", "Sb", "Al", "Ga", "Sb", "Sb", "Sb", "Ga", "Ga", "Sb", "Al", "Sb", "Al", "Sb", "Al", "Ga", "Sb", "Ga", "Sb", "Ga", "Sb", "Sb", "Al", "Sb", "Al", "Sb", "Al", "Ga", "Sb", "Ga", "Sb", "Ga", "Sb", "Sb", "Al", "Sb", "Al", "Sb", "Al", "Ga", "Sb", "Ga", "Sb", "Ga", "Sb", "Sb", "Sb", "Al", "Al", "Sb", "Al", "Ga", "Ga", "Sb", "Sb", "Ga", "Sb", "Sb", "Sb", "Sb", "Al", "Al", "Sb", "Al", "Co", "Co", "Co", "Co", "Co", "Co", "Co", "Si", "Si", "Si", "Si", "Si", "Si", "Si", "Si", "Si", "Si", "Si", "Si", "Co", "Co", "Co", "Co", "Co", "Co", "Si", "Si", "Si", "Si", "Si", "Si", "Si", "Si", "Si", "Si", "Si", "Si", "Co", "Co", "Co", "Co", "Co", "Co", "Si", "Si", "Si", "Si", "Si", "Si", "Si", "Si", "Si", "Si", "Si", "Si"], "cartesian_positions_angstrom": [[0.2, 5.069, -16.762], [-1.887, 1.924, -16.745], [-8.229, 6.398, -16.441], [-5.033, 4.149, -16.576], [-5.978, 9.438, -16.39], [-2.847, 7.212, -16.541], [-1.012, 3.599, -15.508], [1.163, 6.71, -15.509], [-7.041, 7.784, -15.055], [-4.784, 10.982, -15.018], [1.288, 4.318, -14.949], [-1.701, 8.741, -15.176], [-3.91, 5.633, -15.188], [-4.287, 8.268, -15.131], [-3.504, 3.062, -15.32], [-0.795, 1.147, -14.833], [-6.526, 5.212, -15.148], [-1.334, 6.143, -15.232], [-5.9, 9.351, -13.837], [-3.25, 9.821, -13.83], [-2.296, 4.415, -13.908], [0.115, 2.858, -13.662], [2.212, 5.926, -13.658], [-5.43, 6.76, -13.822], [-0.051, 7.623, -13.886], [-0.157, 5.324, -12.745], [-6.66, 5.29, -12.512], [-2.153, 2.089, -12.456], [-4.944, 10.929, -12.275], [-3.548, 5.91, -12.32], [-1.891, 8.287, -12.236], [-6.94, 8.029, -11.982], [-0.008, 4.74, -9.954], [-2.098, 3.076, -9.857], [-4.272, 4.656, -9.75], [-2.118, 9.273, -9.766], [-4.37, 10.704, -9.668], [2.104, 3.128, -9.63], [0.006, 6.115, -7.669], [2.16, 7.696, -7.661], [-2.125, 7.695, -7.617], [-6.553, 7.642, -7.569], [-4.318, 6.204, -7.595], [4.32, 6.188, -7.579], [-4.358, 4.62, -5.448], [-2.179, 9.228, -5.448], [-4.358, 10.772, -5.448], [2.179, 3.076, -5.448], [0.0, 4.62, -5.448], [-2.179, 3.076, -5.448], [-4.358, 6.152, -3.269], [-2.179, 7.684, -3.269], [4.358, 6.152, -3.269], [-6.537, 7.684, -3.269], [0.0, 6.152, -3.269], [2.179, 7.684, -3.269], [-4.358, 4.62, -1.09], [-2.179, 9.228, -1.09], [-4.358, 10.772, -1.09], [2.179, 3.076, -1.09], [0.0, 4.62, -1.09], [-2.179, 3.076, -1.09], [-4.358, 6.152, 1.09], [-2.179, 7.684, 1.09], [4.358, 6.152, 1.09], [-6.537, 7.684, 1.09], [0.0, 6.152, 1.09], [2.179, 7.684, 1.09], [-4.358, 4.62, 3.269], [-2.179, 9.228, 3.269], [-4.358, 10.772, 3.269], [2.179, 3.076, 3.269], [0.0, 4.62, 3.269], [-2.179, 3.076, 3.269], [-4.358, 6.152, 5.448], [-2.179, 7.684, 5.448], [4.358, 6.152, 5.448], [-6.537, 7.684, 5.448], [0.0, 6.152, 5.448], [2.179, 7.684, 5.448], [-4.316, 4.62, 7.597], [-4.37, 10.725, 7.576], [2.138, 3.098, 7.594], [-2.141, 9.268, 7.588], [-0.011, 4.638, 7.65], [-2.161, 3.047, 7.679], [-4.381, 6.241, 9.682], [4.286, 6.172, 9.654], [-6.597, 7.705, 9.754], [-2.096, 7.649, 9.694], [0.114, 6.088, 9.892], [-2.166, 1.626, 9.956], [-4.759, 11.171, 12.078], [-4.112, 5.28, 12.126], [-1.403, 9.013, 12.175], [-7.141, 7.852, 12.4], [-4.416, 8.364, 12.52], [0.197, 5.056, 12.468], [-1.997, 2.063, 12.723], [-2.191, 4.501, 13.631], [-5.449, 6.772, 13.811], [0.11, 2.852, 13.879], [2.33, 5.882, 13.869], [-0.021, 7.51, 13.648], [-3.241, 9.892, 13.8], [-8.109, 6.318, 13.952], [-3.509, 3.092, 14.785], [-4.307, 8.29, 15.117], [1.346, 4.276, 15.291], [-6.419, 5.198, 15.149], [-0.879, 1.256, 15.31], [-1.364, 6.198, 14.843], [-6.923, 7.917, 15.159], [-3.839, 5.654, 14.988], [-1.675, 8.715, 14.998], [-4.817, 10.855, 15.213], [1.042, 6.79, 15.465], [-1.148, 3.761, 15.477], [-8.002, 6.29, 16.513], [-4.806, 4.013, 16.368], [-2.673, 7.133, 16.388], [-5.828, 9.35, 16.575], [-2.426, 2.333, 16.705], [-0.233, 5.404, 16.727], [-4.701, 10.888, 17.88], [-1.733, 8.781, 17.614], [0.949, 6.876, 18.093], [-6.896, 7.784, 17.881], [-3.918, 5.691, 17.603], [-1.234, 3.799, 18.094], [1.387, 4.259, 17.975], [-4.264, 8.252, 17.763], [-1.552, 6.34, 18.256], [-0.786, 1.186, 17.962], [-6.441, 5.178, 17.736], [-3.728, 3.256, 18.258], [-5.256, 6.624, 19.13], [-2.813, 4.915, 19.491], [0.321, 2.707, 19.308], [-3.066, 9.736, 19.131], [-0.628, 7.996, 19.498], [2.507, 5.783, 19.303], [-4.333, 8.298, 20.348], [-1.624, 6.387, 20.873], [1.443, 4.227, 20.659], [-6.522, 5.232, 20.416], [-3.787, 3.302, 20.892], [-0.761, 1.168, 20.659], [-6.846, 7.766, 20.533], [-4.149, 5.843, 21.014], [-1.176, 3.756, 20.761], [-4.666, 10.843, 20.537], [-1.953, 8.949, 21.012], [1.012, 6.841, 20.754]]}}, {"contact_face": "(110)", "contact_strains_percent": [0.4, 0.2], "area_angstrom2": 80.4, "formula": "Al22Co29Ga18Sb39Si55", "electron_barrier_eV": 0.41, "hole_barrier_eV": 0.43, "interface_energy_J_per_m2": 1.32, "rough_electron_barriers_at_the_semiconductors_upper_and_lower_faces_from_the_field_in_its_middle_eV": [0.28, 0.54], "k_mesh": [4, 4, 1], "largest_force_eV_per_angstrom": 0.06, "relaxation_settled": true, "thickest_mixed_layer_angstrom": 0.1, "contact_atoms": 84, "contact_atoms_over_3.6_angstrom_from_the_semiconductors": 57, "structure_from_the_learned_potential": {"lattice_angstrom": [[4.358, 6.152, 0.0], [-8.716, 6.152, 0.0], [1.314, 2.052, 41.63]], "species": ["Co", "Si", "Co", "Si", "Si", "Si", "Co", "Si", "Si", "Si", "Co", "Si", "Si", "Si", "Si", "Si", "Si", "Co", "Co", "Si", "Si", "Si", "Co", "Co", "Al", "Al", "Al", "Sb", "Sb", "Sb", "Sb", "Ga", "Sb", "Ga", "Sb", "Ga", "Al", "Sb", "Sb", "Sb", "Al", "Al", "Sb", "Ga", "Sb", "Ga", "Ga", "Sb", "Sb", "Al", "Sb", "Al", "Sb", "Al", "Ga", "Sb", "Ga", "Sb", "Ga", "Sb", "Sb", "Al", "Sb", "Al", "Sb", "Al", "Ga", "Sb", "Ga", "Sb", "Ga", "Sb", "Sb", "Al", "Sb", "Al", "Sb", "Al", "Ga", "Sb", "Ga", "Sb", "Ga", "Sb", "Sb", "Al", "Sb", "Sb", "Al", "Al", "Ga", "Ga", "Sb", "Ga", "Sb", "Sb", "Sb", "Sb", "Sb", "Al", "Al", "Al", "Co", "Co", "Al", "Co", "Si", "Si", "Si", "Si", "Co", "Si", "Si", "Co", "Si", "Si", "Co", "Co", "Si", "Si", "Si", "Si", "Co", "Co", "Si", "Si", "Si", "Co", "Co", "Co", "Co", "Si", "Si", "Si", "Si", "Si", "Si", "Si", "Si", "Co", "Co", "Co", "Co", "Si", "Si", "Si", "Si", "Si", "Si", "Si", "Si", "Co", "Co", "Co", "Co", "Si", "Si", "Si", "Si", "Si", "Si", "Si", "Si"], "cartesian_positions_angstrom": [[-2.115, 2.063, -18.32], [-2.128, 8.958, -18.271], [-4.286, 8.2, -18.233], [-6.477, 7.458, -18.259], [-4.288, 10.543, -18.252], [0.065, 7.425, -18.274], [0.05, 5.136, -18.237], [2.257, 5.931, -18.251], [-4.272, 5.895, -18.206], [0.059, 2.821, -18.235], [-6.471, 5.146, -18.165], [-2.123, 4.374, -18.193], [-3.244, 2.767, -16.517], [-5.423, 9.013, -16.503], [1.216, 4.397, -16.486], [-5.327, 4.3, -16.461], [-7.621, 6.012, -16.413], [-1.078, 8.205, -16.413], [3.366, 5.167, -16.404], [-1.04, 5.916, -16.391], [-3.164, 7.4, -16.384], [-1.037, 1.354, -16.393], [1.186, 2.086, -16.364], [-3.218, 5.124, -16.289], [-2.058, 9.075, -14.371], [-2.137, 3.051, -14.298], [-6.671, 8.941, -14.209], [-4.357, 10.524, -14.155], [0.006, 4.613, -14.031], [-4.296, 4.696, -13.941], [2.225, 7.68, -12.074], [-4.382, 12.199, -12.025], [-2.149, 7.778, -12.008], [0.004, 6.259, -11.928], [-6.599, 7.625, -11.912], [-4.33, 6.302, -11.872], [-2.157, 3.066, -9.867], [-0.002, 4.64, -9.806], [-4.322, 4.635, -9.794], [-4.379, 10.74, -9.795], [-2.158, 9.272, -9.807], [2.148, 3.074, -9.78], [2.182, 7.708, -7.653], [4.344, 6.15, -7.628], [-2.168, 7.71, -7.637], [0.003, 6.166, -7.617], [-4.34, 6.162, -7.614], [-6.541, 7.675, -7.618], [-4.358, 4.62, -5.448], [-2.179, 9.228, -5.448], [-4.358, 10.772, -5.448], [2.179, 3.076, -5.448], [0.0, 4.62, -5.448], [-2.179, 3.076, -5.448], [-4.358, 6.152, -3.269], [-2.179, 7.684, -3.269], [4.358, 6.152, -3.269], [-6.537, 7.684, -3.269], [0.0, 6.152, -3.269], [2.179, 7.684, -3.269], [-4.358, 4.62, -1.09], [-2.179, 9.228, -1.09], [-4.358, 10.772, -1.09], [2.179, 3.076, -1.09], [0.0, 4.62, -1.09], [-2.179, 3.076, -1.09], [-4.358, 6.152, 1.09], [-2.179, 7.684, 1.09], [4.358, 6.152, 1.09], [-6.537, 7.684, 1.09], [0.0, 6.152, 1.09], [2.179, 7.684, 1.09], [-4.358, 4.62, 3.269], [-2.179, 9.228, 3.269], [-4.358, 10.772, 3.269], [2.179, 3.076, 3.269], [0.0, 4.62, 3.269], [-2.179, 3.076, 3.269], [-4.358, 6.152, 5.448], [-2.179, 7.684, 5.448], [4.358, 6.152, 5.448], [-6.537, 7.684, 5.448], [0.0, 6.152, 5.448], [2.179, 7.684, 5.448], [-4.358, 4.541, 7.574], [2.133, 3.078, 7.603], [-4.382, 10.74, 7.608], [0.001, 4.642, 7.631], [-2.203, 9.212, 7.626], [-2.144, 3.051, 7.676], [-4.397, 6.208, 9.594], [0.1, 6.228, 9.768], [-2.145, 7.615, 9.771], [4.244, 6.021, 9.823], [-6.506, 7.823, 9.858], [-2.129, 1.626, 9.974], [-5.024, 9.839, 11.698], [0.291, 4.559, 11.885], [-5.138, 5.041, 11.934], [-7.543, 6.297, 12.016], [-2.979, 8.146, 12.215], [-1.757, 2.566, 12.54], [2.307, 4.209, 13.769], [-3.884, 4.0, 13.843], [-6.244, 7.927, 13.849], [0.13, 1.084, 13.912], [0.324, 7.959, 14.035], [-3.974, 6.379, 13.988], [-1.888, 4.9, 14.043], [2.429, 6.488, 14.051], [-1.838, 7.175, 14.05], [-1.747, 9.439, 14.06], [-4.213, 11.109, 14.06], [0.264, 5.681, 14.16], [0.328, 3.232, 14.238], [-5.178, 9.479, 15.789], [-2.976, 10.294, 15.75], [-5.134, 7.163, 15.789], [-7.358, 6.471, 15.822], [-5.112, 4.868, 15.822], [-2.972, 3.316, 15.897], [-2.969, 7.974, 15.891], [-0.799, 4.126, 15.92], [1.335, 7.139, 15.952], [-0.854, 1.776, 15.945], [1.439, 4.833, 15.972], [-0.87, 6.458, 16.043], [2.523, 4.065, 17.728], [-1.943, 7.229, 17.816], [0.299, 1.022, 17.745], [-4.09, 4.118, 17.716], [0.312, 3.322, 17.788], [-4.093, 6.43, 17.75], [2.488, 6.396, 17.807], [-1.91, 9.527, 17.725], [0.262, 7.971, 17.808], [-4.038, 11.025, 17.718], [-1.923, 4.898, 17.793], [-6.229, 7.916, 17.728], [-5.168, 7.181, 19.648], [-0.8, 4.114, 19.616], [-2.981, 10.264, 19.618], [1.376, 7.181, 19.645], [-7.333, 6.413, 19.625], [-2.982, 3.344, 19.625], [-5.143, 9.484, 19.636], [-0.807, 6.424, 19.663], [1.39, 4.868, 19.622], [-3.008, 7.968, 19.681], [-0.798, 1.8, 19.638], [-5.167, 4.882, 19.614], [-4.084, 4.119, 21.491], [0.302, 1.023, 21.508], [-1.905, 7.192, 21.551], [2.478, 4.108, 21.504], [-1.892, 9.497, 21.491], [2.48, 6.417, 21.516], [-4.076, 6.423, 21.526], [0.309, 3.334, 21.474], [-6.243, 7.953, 21.517], [-1.91, 4.89, 21.476], [-4.065, 11.031, 21.495], [0.273, 7.958, 21.504]]}, "structure_relaxed_in_r2scan": {"lattice_angstrom": [[4.358, 6.152, 0.0], [-8.716, 6.152, 0.0], [1.332, 2.039, 41.6]], "species": ["Co", "Si", "Co", "Si", "Si", "Si", "Co", "Si", "Si", "Si", "Co", "Si", "Si", "Si", "Si", "Si", "Si", "Co", "Co", "Si", "Si", "Si", "Co", "Co", "Al", "Al", "Al", "Sb", "Sb", "Sb", "Sb", "Ga", "Sb", "Ga", "Sb", "Ga", "Al", "Sb", "Sb", "Sb", "Al", "Al", "Sb", "Ga", "Sb", "Ga", "Ga", "Sb", "Sb", "Al", "Sb", "Al", "Sb", "Al", "Ga", "Sb", "Ga", "Sb", "Ga", "Sb", "Sb", "Al", "Sb", "Al", "Sb", "Al", "Ga", "Sb", "Ga", "Sb", "Ga", "Sb", "Sb", "Al", "Sb", "Al", "Sb", "Al", "Ga", "Sb", "Ga", "Sb", "Ga", "Sb", "Sb", "Al", "Sb", "Sb", "Al", "Al", "Ga", "Ga", "Sb", "Ga", "Sb", "Sb", "Sb", "Sb", "Sb", "Al", "Al", "Al", "Co", "Co", "Al", "Co", "Si", "Si", "Si", "Si", "Co", "Si", "Si", "Co", "Si", "Si", "Co", "Co", "Si", "Si", "Si", "Si", "Co", "Co", "Si", "Si", "Si", "Co", "Co", "Co", "Co", "Si", "Si", "Si", "Si", "Si", "Si", "Si", "Si", "Co", "Co", "Co", "Co", "Si", "Si", "Si", "Si", "Si", "Si", "Si", "Si", "Co", "Co", "Co", "Co", "Si", "Si", "Si", "Si", "Si", "Si", "Si", "Si"], "cartesian_positions_angstrom": [[-2.135, 2.068, -18.332], [-2.139, 8.965, -18.256], [-4.31, 8.208, -18.118], [-6.497, 7.458, -18.24], [-4.295, 10.55, -18.241], [0.043, 7.432, -18.291], [0.041, 5.137, -18.257], [2.239, 5.935, -18.27], [-4.288, 5.891, -18.204], [0.038, 2.828, -18.232], [-6.478, 5.147, -18.106], [-2.14, 4.368, -18.216], [-3.265, 2.744, -16.52], [-5.506, 9.072, -16.485], [1.196, 4.431, -16.493], [-5.304, 4.265, -16.46], [-7.658, 6.028, -16.4], [-1.065, 8.18, -16.392], [3.334, 5.196, -16.411], [-1.045, 5.91, -16.424], [-3.108, 7.352, -16.406], [-1.053, 1.353, -16.433], [1.155, 2.106, -16.326], [-3.213, 5.109, -16.299], [-1.998, 9.069, -14.36], [-2.137, 3.053, -14.318], [-6.662, 8.904, -14.154], [-4.343, 10.518, -14.173], [0.041, 4.586, -14.021], [-4.275, 4.747, -13.947], [2.23, 7.69, -12.076], [-4.4, 12.181, -12.016], [-2.124, 7.782, -11.992], [0.026, 6.252, -11.924], [-6.602, 7.586, -11.877], [-4.309, 6.315, -11.853], [-2.149, 3.069, -9.865], [0.006, 4.647, -9.802], [-4.31, 4.644, -9.792], [-4.383, 10.734, -9.792], [-2.148, 9.278, -9.801], [2.143, 3.064, -9.775], [2.187, 7.698, -7.652], [4.347, 6.144, -7.632], [-2.166, 7.706, -7.634], [0.004, 6.165, -7.62], [-4.336, 6.159, -7.616], [-6.54, 7.665, -7.611], [-4.358, 4.62, -5.448], [-2.179, 9.228, -5.448], [-4.358, 10.772, -5.448], [2.179, 3.076, -5.448], [0.0, 4.62, -5.448], [-2.179, 3.076, -5.448], [-4.358, 6.152, -3.269], [-2.179, 7.684, -3.269], [4.358, 6.152, -3.269], [-6.537, 7.684, -3.269], [0.0, 6.152, -3.269], [2.179, 7.684, -3.269], [-4.358, 4.62, -1.09], [-2.179, 9.228, -1.09], [-4.358, 10.772, -1.09], [2.179, 3.076, -1.09], [0.0, 4.62, -1.09], [-2.179, 3.076, -1.09], [-4.358, 6.152, 1.09], [-2.179, 7.684, 1.09], [4.358, 6.152, 1.09], [-6.537, 7.684, 1.09], [0.0, 6.152, 1.09], [2.179, 7.684, 1.09], [-4.358, 4.62, 3.269], [-2.179, 9.228, 3.269], [-4.358, 10.772, 3.269], [2.179, 3.076, 3.269], [0.0, 4.62, 3.269], [-2.179, 3.076, 3.269], [-4.358, 6.152, 5.448], [-2.179, 7.684, 5.448], [4.358, 6.152, 5.448], [-6.537, 7.684, 5.448], [0.0, 6.152, 5.448], [2.179, 7.684, 5.448], [-4.359, 4.533, 7.554], [2.139, 3.075, 7.612], [-4.375, 10.754, 7.618], [0.01, 4.649, 7.621], [-2.206, 9.203, 7.632], [-2.135, 3.046, 7.683], [-4.389, 6.184, 9.582], [0.13, 6.245, 9.745], [-2.145, 7.595, 9.766], [4.232, 5.956, 9.88], [-6.488, 7.809, 9.887], [-2.095, 1.632, 9.981], [-5.055, 9.865, 11.644], [0.302, 4.589, 11.865], [-5.129, 5.039, 11.922], [-7.51, 6.319, 12.026], [-2.968, 8.195, 12.209], [-1.828, 2.619, 12.568], [2.324, 4.218, 13.758], [-3.861, 4.005, 13.855], [-6.275, 7.954, 13.885], [0.115, 1.097, 13.907], [0.297, 7.97, 14.056], [-3.987, 6.401, 13.979], [-1.892, 4.964, 14.063], [2.408, 6.512, 14.027], [-1.866, 7.231, 14.059], [-1.724, 9.468, 14.077], [-4.241, 11.139, 14.102], [0.278, 5.692, 14.115], [0.32, 3.258, 14.219], [-5.193, 9.49, 15.783], [-2.982, 10.311, 15.736], [-5.149, 7.167, 15.775], [-7.371, 6.487, 15.821], [-5.101, 4.875, 15.818], [-2.969, 3.332, 15.91], [-2.988, 7.982, 15.913], [-0.791, 4.143, 15.908], [1.339, 7.153, 15.939], [-0.853, 1.791, 15.956], [1.426, 4.857, 15.961], [-0.861, 6.469, 16.016], [2.52, 4.077, 17.725], [-1.942, 7.233, 17.804], [0.302, 1.024, 17.742], [-4.09, 4.124, 17.72], [0.321, 3.318, 17.775], [-4.1, 6.433, 17.729], [2.501, 6.394, 17.789], [-1.913, 9.534, 17.719], [0.251, 7.983, 17.804], [-4.042, 11.028, 17.723], [-1.928, 4.907, 17.782], [-6.23, 7.927, 17.723], [-5.162, 7.19, 19.643], [-0.798, 4.104, 19.593], [-2.981, 10.264, 19.637], [1.386, 7.184, 19.615], [-7.324, 6.412, 19.6], [-2.98, 3.344, 19.612], [-5.144, 9.486, 19.614], [-0.798, 6.417, 19.644], [1.394, 4.866, 19.622], [-3.009, 7.972, 19.664], [-0.795, 1.796, 19.63], [-5.172, 4.892, 19.597], [-4.099, 4.121, 21.472], [0.323, 1.009, 21.494], [-1.907, 7.198, 21.523], [2.492, 4.091, 21.498], [-1.897, 9.493, 21.519], [2.488, 6.401, 21.477], [-4.077, 6.42, 21.523], [0.323, 3.322, 21.442], [-6.235, 7.945, 21.53], [-1.916, 4.893, 21.444], [-4.063, 11.025, 21.524], [0.271, 7.955, 21.472]]}}], "notes_on_the_results": {"notes": ["the search could add or remove atoms at the chemical potentials given, as if from a reservoir, and the interface energy includes what that gained; had the two crystals been their only source, with pure elements left over or the alloy's proportions shifted, the same cells would give 1.62 J/m², or less if those elements reacted in turn"]}, "run_times": ["structure search with the learned potential PET-MAD, 3 runs (117 to 163 atoms): 482 to 1,391 s each on 16 vCPUs (AMD EPYC, Intel Xeon).", "r²SCAN relaxation in our DFT code, 2 runs (154 to 163 atoms): 141 to 419 s each on 16 vCPUs (AMD EPYC, Intel Xeon).", "r²SCAN single point in our DFT code (154 atoms): 1,061 s on 16 vCPUs (AMD EPYC).", "r²SCAN single point in our DFT code (163 atoms): 428 s on 16 vCPUs (Intel Xeon)."]}